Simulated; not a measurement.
{"property": "capture of carriers at a defect's level", "host": "crystalline InGaZnO₄, with Ga and Zn ordered in rows", "formula": "InGaZnO4", "space_group": "P2/m", "defect": "Sn on a site of In next to an interstitial O", "symbol": "Sn_In–O_i", "level": "(0/-1)", "lies_on": "site 1 of In's 2 kinds (6 O at a mean 2.19 Å in the crystal)", "method": "Every value is calculated by DFT, and not measured, in our plane-wave PAW DFT code. Each is under its method's name: the screened hybrid HSE06; DD-r²SCAN, which is r²SCAN with a share of 1/ε∞ = 0.247 of unscreened exact exchange; the middle-range hybrid HISS; or plain r²SCAN, whose gap is too narrow. The cell has 168 sites, on r²SCAN's lattice, with one mean-value k-point and smooth cutoffs centred on 510 eV (HSE06 and HISS) and 540 eV (DD-r²SCAN and r²SCAN). Each charge's start came from a search of many sites, shapes and spins in r²SCAN and HSE06, on an earlier build. HSE06 relaxed those starts. To find two states that a downhill path joins, one charge's structure is then given the other charge and relaxed. Each method relaxed both states at those spins, and followed each along the line through the minima, with closed shells kept unpolarised. Lower electronic states were searched for at both minima's structures, and not at the other points. The points take a looser SCF tolerance than the default, which moved a test's energy by under 0.2 meV. Where the carrier leaves its orbital on the defect, the difference of the two curves is extended as a straight line. Levels have Kumagai and Oba's correction (Phys. Rev. B 89, 195205), and count from that method's own band edges. The ions beyond the cell are added, as a second vibration that a point charge displaces, to the relaxation energies, Huang–Rhys factors, light, barriers and cross-sections. Cross-sections follow Alkauskas, Yan and Van de Walle (Phys. Rev. B 90, 075202), on each method's anharmonic curves. All take HSE06's electron–phonon coupling with the bands within 26 meV of the edge, uncorrected for the cell's charge, and a point charge's Sommerfeld factor at HSE06's harmonic mean mass. That analysis is by our own code. There is no spin–orbit coupling, dispersion term, vibrational entropy or narrowing of the gap by vibrations.", "lab_check": {"result": "This kind missed most of the marks that were set before it was compared with measurements. Only its levels passed. The figures are HSE06's, mostly for Si, Ge and GaN, and no gate oxide or silicon nitride was checked.", "levels": "Passed in HSE06 and DD-r²SCAN, and missed in the other two. 55 of 57 were found, and missed by 0.13 eV on average (10% of the gap), and by up to 0.67. DD-r²SCAN's missed by 0.13, HISS's by 0.18 and r²SCAN's by 0.28. Differences within a host missed by 0.14 eV, which is 90% of their mean size, though those over 0.2 eV had the right sign in 93% of pairs. The only three in oxides (Ga₂O₃ and ZnO) were all about 0.4 eV too shallow (34 to 71% of their depth). HSE06's gaps of GaN and AlN are 8% too narrow, and the other hybrids' 5 to 16% too wide. Oxides' gaps may be further off.", "relaxation_energies": "Missed. 20 were too large by 0.17 eV on average (53% of the measured mean), as an offset and not a factor, and the other hybrids' were larger still. In GaN about 0.07 eV of that comes from how the measured ones are defined. Changes within a host were good to 28%, and those over 0.1 eV had the right sign in 96% of pairs. Ten phonon energies were 37% too low, largely as they leave out the ions beyond the cell.", "light": "Missed. All 16 energies were too low, by 0.45 eV on average (17%; DD-r²SCAN's missed by 12% and HISS's by 11%) and by up to 1.3 in ZnO, though changes over 0.2 eV within a host all had the right sign. Ten widths in GaN were within 11% on average, but their order was unreliable.", "cross_sections": "Missed badly. 30 of 44 got a value. The 16 that release under three times their relaxation energy were off by a median factor of 10, and by up to 10⁵. The other 14 were off by a median factor of about 6,000, and by up to 10¹⁰ or more, nearly all too low, as were all 7 at attractive centres.", "barriers": "Missed. The cross-sections' own had a value for only 11, which missed by 0.02 eV on average, or as much as their size. Of the 16 classical barriers on the curves, 8 were under 0.1 eV, and the rest were 0.12 to 2.3 eV. So a high barrier or a small cross-section here doesn't show that the real capture is slow."}, "known_error": "A random sample, of 69 levels of 25 defects, was repeated in HSE06 in a cell about twice as large, at one k-point. In gaps over 2 eV the levels moved by 0.3% of the gap on average, the relaxation energies by 1.5% of their mean and the barriers by 5% of theirs. In narrower gaps those were 1.3%, 7% and 27%, the last mostly in a few cases. Cross-sections typically moved under twofold, but at worst by over 10⁵ (in Ge). By the later, fuller set of those repeats, about one in nine distances between the minima, and one in seven Huang–Rhys factors, moved by 10% or more. Searching 26 crossings in all coordinates changed their barriers by about 20% of their mean, and lowered 5 by over 0.1 eV. In a small cell, VASP's HSE06 repeated 172 sums of the two relaxation energies to 0.3% of their mean in the wider gaps, and to 0.5% in the narrower. In one more it ended in another electronic state, and was 55% higher. A barrier that rests on an extended curve is rough. Searching 61 defects again, with three times the random moves, found a lower state at 7 of their 183 stable charges (4%).", "definitions": "Q is the mass-weighted distance along the straight line from the higher charge's minimum (x = 0) to the lower's (x = 1). A charge's relaxation energy is its energy at the other's structure above its own minimum. Its phonon energy is from the cell's curvature along Q about that minimum, and its Huang–Rhys factor counts the phonons in its relaxation. A barrier on the curves is the least classical energy at which the two states meet, with the carrier at its band's edge. Tunnelling or a crossing off the line can make a real activation energy far lower, and a repulsive centre's field adds to it. Marcus's is (released − λ)²/4λ, for the mean relaxation energy λ, where the two are within twofold. A capture is inverted if it releases more than the final charge's relaxation energy. Light's energies are vertical ones, between the level and that band's edge. They're given where they lie in the gap and both charges keep the carrier on the defect, and don't show that it glows. A width is at half height, for a Gaussian. It takes one vibration along the line for all those in the cell, and so is narrower than they would give wherever soft and stiff ones both take part. A cross-section is for direct capture by many phonons alone, into one final structure, and is the coefficient over √(3kT/m), with the density-of-states mass. It leaves out capture through excited or hydrogen-like states, other vibrations, Auger capture and light, so a real one can be far larger. The carrier is taken to be in its band, though many oxides trap holes by themselves. A host's atom between the sites, with an empty site beside it, has sometimes just swung aside by about 1 Å, with its bonds whole. A small v is a vacancy.", "notes_with_values_in_HSE06_unless_they_name_another_method": ["Some of these results are doubtful; see the notes after them."], "band_gap_eV": {"HSE06": 3.02, "DD-r²SCAN": 4.08, "HISS": 4.04, "r²SCAN": 1.79}, "level_above_valence_band_eV": {"HSE06": 2.15, "DD-r²SCAN": 2.73, "HISS": 2.67, "r²SCAN": 1.22}, "distance_between_the_minima_u½Å": {"HSE06": 7.45, "DD-r²SCAN": 7.66, "HISS": 8.46, "r²SCAN": 7.33}, "longest_move_of_an_atom_Å": {"HSE06": 0.96, "DD-r²SCAN": 1.08, "HISS": 1.27, "r²SCAN": 0.91}, "part_of_each_relaxation_energy_from_ions_beyond_the_cell_eV": 0.26, "states": [{"charge": 0, "net_spin_μB": 1, "structure_in_HSE06": "One O lies between the sites, with 3 O at 2.02 to 2.55 Å, 1 Ga at 2.05 Å and 2 In at 2.10 to 2.19 Å. One Sn lies on a 6-fold site of In, with 6 O at 2.00 to 2.11 Å. One O lies between the sites, with 1 Ga at 1.96 Å, 1 Sn at 2.00 Å, 3 O at 2.02 to 2.52 Å and 1 In at 2.37 Å. A 4-fold site of O is empty, 1.16 Å from the O, 2.34 Å from the Sn and 1.00 Å from the O.", "relaxation_energy_eV": {"HSE06": 1.13, "DD-r²SCAN": 1.06, "HISS": 1.1, "r²SCAN": 0.77}, "phonon_energy_meV": {"HSE06": 20, "DD-r²SCAN": 22, "HISS": 25, "r²SCAN": 19}, "Huang_Rhys_factor": {"HSE06": 48.0, "DD-r²SCAN": 39.0, "HISS": 37.0, "r²SCAN": 30.0}}, {"charge": -1, "net_spin_μB": 0, "structure_in_HSE06": "One O lies between the sites, with 1 Ga at 1.88 Å, 2 Zn at 2.04 Å and 1 O at 2.36 Å. One Sn lies on a 6-fold site of In, with 6 O at 1.98 to 2.10 Å. Those two atoms are 4.33 Å apart.", "relaxation_energy_eV": {"HSE06": 1.98, "DD-r²SCAN": 2.11, "HISS": 2.2, "r²SCAN": 1.73}, "phonon_energy_meV": {"HSE06": 34, "DD-r²SCAN": 37, "HISS": 37, "r²SCAN": 33}, "Huang_Rhys_factor": {"HSE06": 54.0, "DD-r²SCAN": 54.0, "HISS": 57.0, "r²SCAN": 48.0}}], "electron_capture": {"reaction": "Sn_In–O_i(0) + e⁻ → Sn_In–O_i(-1)", "centre": "neutral", "energy_released_eV": {"HSE06": 0.87, "DD-r²SCAN": 1.35, "HISS": 1.37, "r²SCAN": 0.57}, "Marcus's_barrier_eV": {"HSE06": 0.08, "DD-r²SCAN": 0.01}, "absorbed_light_that_frees_the_carrier_eV": {"HSE06": 2.0, "DD-r²SCAN": 2.41, "HISS": 2.46, "r²SCAN": 1.34}, "direct_multiphonon_cross_section_at_300_K_cm²": {"HSE06": 4.7e-21, "DD-r²SCAN": 9.7e-20, "r²SCAN": 1.3e-21}, "its_range_among_the_hybrids_in_decades": 1.3, "in_HSE06": {"coupling_eV_per_u½Å": 0.012, "coupling_taken_at": "Sn_In–O_i(0)", "Sommerfeld_factor_at_300_K": 1.0, "coefficient_at_300_K_cm³_per_s": 1.1e-13, "cross_section_cm²": {"150 K": "under 1e-24", "450 K": 1.8e-19}, "its_activation_energy_near_300_K_eV": 0.28}}, "hole_capture": {"reaction": "Sn_In–O_i(-1) + h⁺ → Sn_In–O_i(0)", "centre": "attractive", "energy_released_eV": {"HSE06": 2.15, "DD-r²SCAN": 2.73, "HISS": 2.67, "r²SCAN": 1.22}, "barrier_rests_on_an_extended_curve_in": "DD-r²SCAN and HISS", "barrier_on_the_curves_eV": {"HSE06": "not found, as the level stops moving", "DD-r²SCAN": "0.5 to 0.9, by where the extension begins", "r²SCAN": "not found, as the level stops moving"}, "Marcus's_barrier_eV": {"HSE06": 0.06, "DD-r²SCAN": 0.21}, "emitted_light_eV": {"HSE06": 1.02, "DD-r²SCAN": 1.68, "HISS": 1.58, "r²SCAN": 0.45}, "no_cross_section": "The curves give none."}, "agreement_between_methods": {"the_level_lies": {"in the gap's upper half": "HSE06, DD-r²SCAN, HISS and r²SCAN"}, "the_electron's_capture_is": {"not inverted": "HSE06, DD-r²SCAN, HISS and r²SCAN"}, "the_hole's_capture_is": {"inverted": "HSE06, DD-r²SCAN, HISS and r²SCAN"}, "range_of_λ_among_the_hybrids_as_percent_of_its_mean": 6}, "atoms_in_HSE06": {"orbital_that_takes_the_carrier": "By Löwdin's projections at x = 0.44 and one k-point, which can make like atoms differ, it has 57% on O1 (mostly p) and 25% on O2 (mostly p), and 1% on the half of the atoms that is furthest from the defect.", "bonds_and_near_distances_that_change_most_Å_from_0_to_-1": ["In1–O2 3.261 → 2.245", "O1–Zn2 2.976 → 2.039", "O1–Zn1 2.773 → 2.037", "O1–In1 2.096 → 2.568", "In2–O1 2.189 → 2.565", "O1–O2 2.02 → 2.36", "In1–O13 2.145 → 2.329"], "columns": "atom | place at x = 0, in Å from the defect's middle | move to x = 1, in Å | moments at x = 0 and 1, in μB | Bader charges likewise", "nearest_atoms": ["Sn1 | -1.43 -0.74 -1.01 | 0.01 0.07 -0.04 | 0.01 0.00 | 2.55 2.55", "O1 | 1.19 1.01 0.42 | 0.64 0.19 0.69 | 0.54 0.00 | -0.98 -1.33", "O2 | -0.05 -0.59 0.43 | 0.04 0.72 -0.34 | 0.39 0.00 | -1.10 -1.32", "Ga1 | 0.31 0.30 2.13 | 0.12 0.10 -0.06 | 0.00 0.00 | 2.02 2.00", "O3 | -1.26 1.13 -1.88 | -0.10 0.06 -0.09 | 0.00 0.00 | -1.32 -1.32", "O4 | -2.99 -1.58 -2.11 | 0.01 0.00 0.00 | 0.00 0.00 | -1.33 -1.33", "O5 | 0.23 -1.55 -1.98 | 0.00 -0.01 0.02 | 0.00 0.00 | -1.31 -1.32", "O6 | -2.98 0.21 0.01 | -0.01 0.02 0.00 | 0.00 0.00 | -1.32 -1.32", "In1 | 0.37 2.31 -1.01 | -0.01 -0.13 0.25 | 0.00 0.00 | 1.97 1.98", "O7 | -1.49 -2.61 -0.03 | 0.06 0.12 0.04 | 0.02 0.00 | -1.30 -1.32", "In2 | 1.94 -0.60 -0.86 | 0.00 0.04 0.11 | 0.00 0.00 | 2.00 1.98", "O8 | 2.02 3.32 0.04 | -0.05 0.06 -0.06 | 0.03 0.00 | -1.29 -1.29", "O9 | -1.36 -0.60 2.57 | 0.13 0.03 -0.12 | 0.00 0.00 | -1.32 -1.33", "O10 | 0.20 2.22 2.44 | -0.12 0.10 0.05 | 0.00 0.00 | -1.32 -1.34", "O11 | 3.71 0.30 0.04 | 0.08 -0.06 -0.05 | 0.00 0.00 | -1.30 -1.28", "O12 | 1.94 -0.70 2.40 | -0.03 -0.16 0.09 | 0.00 0.00 | -1.33 -1.34", "Zn1 | 1.93 3.16 2.01 | 0.02 -0.11 -0.04 | 0.00 0.00 | 1.36 1.38", "Zn2 | 3.60 0.33 2.02 | -0.12 0.06 -0.04 | 0.00 0.00 | 1.36 1.38", "O13 | 0.31 4.16 -2.09 | -0.03 -0.07 0.01 | 0.00 0.00 | -1.33 -1.34"]}, "curves_in_HSE06": {"columns": "x | Q in u½Å | the cell's energy in eV above its own minimum, of Sn_In–O_i(0) | of Sn_In–O_i(-1). Brackets mark a point that the curve leaves out, as one charge's electrons are changing their state there or before it, and a dash one that wasn't obtained.", "points": ["-0.87 | -6.50 | 2.608 | (3.374)", "-0.65 | -4.87 | 1.409 | 2.570", "-0.45 | -3.32 | 0.622 | 2.161", "-0.24 | -1.81 | 0.172 | 1.944", "0.00 | 0.00 | 0.000 | 1.721", "0.11 | 0.83 | 0.030 | 1.587", "0.22 | 1.66 | 0.113 | 1.419", "0.33 | 2.48 | 0.235 | 1.218", "0.44 | 3.31 | 0.381 | 0.989", "0.56 | 4.14 | 0.537 | 0.741", "0.67 | 4.97 | 0.692 | 0.490", "0.78 | 5.79 | (0.818) | 0.256", "0.89 | 6.62 | (0.799) | 0.075", "1.00 | 7.45 | (0.866) | 0.000", "1.16 | 8.62 | (1.277) | 0.228", "1.25 | 9.29 | (1.770) | 0.642", "1.34 | 10.01 | (2.638) | 1.450", "1.43 | 10.69 | (3.875) | 2.657"]}, "host_crystal": {"primitive_cell_Å": ["6.6346 0.0248 0.0275", "-1.6479 2.8543 0.0000", "1.6985 0.9806 8.6074"], "supercell_matrix": [[-2, -3, 1], [0, 3, -1], [-1, -3, -1]], "nearest_image_Å": 13.2, "means_over_directions_in_r²SCAN": {"optical_permittivity": 4.05, "static_permittivity": 11.9, "mean_longitudinal_optical_phonon_meV": 70}, "masses_of_one_band_and_valley_in_HSE06": {"electron": {"density_of_states": 0.25, "harmonic_mean": 0.25}, "hole": {"density_of_states": 2.1, "harmonic_mean": 1.7}}}, "notes_on_the_results": {"notes_with_values_in_HSE06_unless_they_name_another_method": ["Sn_In–O_i(0) is never the lowest charge (a negative U), by at least 0.34 eV: +1 and -1 are equal at 2.73 eV from the valence band's edge, though their lowest states and its own aren't all on one kind of site.", "At the other charge's structure Sn_In–O_i(-1) has a lower electronic state than the one whose values are given: by 0.08 eV in r²SCAN (net spin 0 μB).", "In Sn_In–O_i(-1) the parts have moved apart.", "In the search for starts this pair at 0 lay above its separated parts at every Fermi level, so there it isn't bound, and would last only while they can't move.", "In HSE06 and r²SCAN the level stops moving along the line before it reaches the valence band. An excited state, which an extended curve may follow, or other motions could still take it there, so this doesn't show that holes are captured slowly.", "In HSE06, DD-r²SCAN, HISS and r²SCAN the carrier changes its orbital on the defect between the minima. The curves keep to one orbital, so barriers beyond that change are less sure.", "In HSE06, DD-r²SCAN, HISS and r²SCAN an atom moves by over 0.6 Å, so one straight vibration describes the change only roughly.", "In HISS an atom ended over 0.25 Å from its start, so the values are for another structure than HSE06's."]}, "run_times": ["HSE06 relaxation and search for lower electronic states in our DFT code, 3 runs (169 atoms): 23 to 34 s each on one H100.", "HSE06 in our DFT code: both charges' relaxations, the points of both curves, and the searches for lower electronic states (169 atoms): 358 s on one H100.", "HSE06 relaxation of the perfect supercell, and band edges in the primitive cell, in our DFT code (168 atoms): 20 s on one H200.", "HSE06 electron–phonon couplings with the band edges in our DFT code (169 atoms): 149 s on one H100.", "DD-r²SCAN in our DFT code: both charges' relaxations, the points of both curves, and the searches for lower electronic states (169 atoms): 416 s on one H100.", "DD-r²SCAN relaxation of the perfect supercell, and band edges in the primitive cell, in our DFT code (168 atoms): 27 s on one H200.", "HISS in our DFT code: both charges' relaxations, the points of both curves, and the searches for lower electronic states (169 atoms): 439 s on one H100.", "HISS relaxation of the perfect supercell, and band edges in the primitive cell, in our DFT code (168 atoms): 41 s on one H200.", "r²SCAN in our DFT code: both charges' relaxations, the points of both curves, and the searches for lower electronic states (169 atoms): 1,689 s on 32 vCPUs (AMD EPYC 9755).", "r²SCAN relaxation of the perfect supercell, and band edges in the primitive cell, in our DFT code (168 atoms): 18 s on 32 vCPUs (AMD EPYC)."]}